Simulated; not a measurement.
{"formula": "Ag2AuSbS4", "space_group": "Pmn2_1", "property": "orbital make-up of the electronic states", "method": {"name": "r²SCAN, with Löwdin's projections of the states", "program": "our DFT code", "known_error": "In our tests on 61 crystals, our DFT code and VASP agreed within 0.05 eV on a centre and 1 point on a share nine times in ten, but another choice of orbitals often changes a share by 10 to 60% of itself, and typically moves a centre by 0.1 eV, or by 0.3 for an early metal's d and 0.7 for a metal's p."}, "notes": ["Our DFT code projects the states on free atoms' orbitals, made orthogonal by Löwdin's method, and our own script averages over energy, so counts and shares are approximate.", "A shell's centre is the mean energy of the middle 80% of its filled states, over all its element's atoms, and its marks are the means around their 10% and 90% points. Its count includes its share of the bonds, so a formally empty shell has one too.", "Energies are from the valence-band top, and states are counted down to −12 eV, or −17 for Sb 5s, Sb 5p and S 3p. A shell may have gaps between its marks, so its centre is a mean and needn't be a level. Weight in a distant band can pull a mark far out, and the centre too.", "The shares of the highest filled and the lowest empty state are means over any states that are degenerate with them. Those within 0.3 eV can differ, since a flatter band nearby can outweigh that state.", "The rest of the states lies in shells that aren't named, such as most elements' outer s, or in no orbital, as between the atoms. Most metals' empty p shells aren't projected on, so their neighbours' counts and shares take in part of that weight.", "These states are calculated without spin–orbit coupling, which would split Au 5d and Sb 5p.", "The remaining notes are on the crystal's structure and ground state.", "r²SCAN puts Cu's and Ag's filled d levels too high, so such a compound's gap is typically 0.6 to 1.1 eV too narrow, and can close."], "caution": "The crystal's structure or ground state is in some doubt; see the notes after the results.", "structure": {"cell": {"a": 7.92, "b": 7.281, "c": 6.639}, "sites": [["Ag", "4b", 0.2748, 0.2136, 0], ["Au", "2a", 0, 0.794, -0.0907], ["Sb", "2a", 0, 0.3299, 0.5019], ["S", "2a", 0, 0.3578, 0.8514], ["S", "2a", 0, 0.6056, 0.3158], ["S", "4b", 0.2189, 0.13, 0.3688]], "relaxed_in": "r²SCAN", "starting_structure": "a calculated one from the Alexandria database"}, "values": {"filled_shells": {"Ag 4d": {"electrons_per_atom": 9.8, "centre_eV": -3.15, "lower_mark_eV": -4.4, "upper_mark_eV": -1.4}, "Au 5d": {"electrons_per_atom": 9.6, "centre_eV": -3.21, "lower_mark_eV": -5.3, "upper_mark_eV": -1.6}, "Sb 5s": {"electrons_per_atom": 1.4, "centre_eV": -11.03, "lower_mark_eV": -14.7, "upper_mark_eV": -6.3}, "Sb 5p": {"electrons_per_atom": 2.5, "centre_eV": null, "lower_mark_eV": null, "upper_mark_eV": -2.0}, "S 3p": {"electrons_per_atom": 4.7, "centre_eV": -3.18, "lower_mark_eV": -6.0, "upper_mark_eV": -0.6}}, "shares_within_0.3_eV_of_the_valence_band_top_percent": {"S 3p": 64, "Ag 4d": 25, "Au 5d": 6, "Sb 5p": 1, "the rest": 4}, "shares_within_0.3_eV_of_the_conduction_band_bottom_percent": {"S 3p": 52, "Sb 5s": 22, "Au 5d": 5, "Ag 4d": 3, "Sb 5p": 1, "the rest": 17}, "shares_of_the_highest_filled_state_percent": {"S 3p": 65, "Ag 4d": 23, "Au 5d": 8, "Sb 5p": 1, "the rest": 3}, "shares_of_the_lowest_empty_state_percent": {"S 3p": 41, "Sb 5s": 15, "Au 5d": 12, "Sb 5p": 2, "Ag 4d": 1, "the rest": 29}}, "ground_state": {"method": "r²SCAN", "program": "our DFT code", "energy_above_hull_meV_per_atom": 85, "magnetic_order": "none"}, "notes_on_the_results": {"notes": ["Part of Sb 5p lies far down, among the s bands, which pull its lower mark down to −13.3 eV, and can pull its centre too, which comes out at −6.25 eV, so neither is given as a value.", "The remaining notes are on the crystal's structure and ground state.", "The crystal's relaxation moved far from the starting structure."]}, "run_times": {"this_property": ["Our DFT code, r²SCAN single point with density of states (16 atoms, 80 k-points, 504-point k-mesh for the density of states): 50 s on 16 vCPUs (AMD EPYC)."]}}